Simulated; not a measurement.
{"formula": "TiO2", "space_group": "I4_1/amd", "property": "point defect", "of": {"defect": "Li on Ti's site"}, "method": {"name": "DD-RSH-CAM supercell at one k-point, with the atoms relaxed from where r²SCAN left them after a search in PBEsol, and corrected for its size, with r²SCAN's changes of energy in a larger supercell of 144 atoms", "program": "VASP 6.6.1, with our DFT code for the band gap and the permittivities, and pydefect 0.10.1 for the correction", "known_error": "This sort of defect wasn't checked systematically, but donors' levels deeper than 0.1 eV were 0.4 eV from measured ones on average, and anion vacancies' 0.2 eV; those tests had no larger supercell and no relaxation in the hybrid. This method failed a later check on impurities of many sorts, though it would have passed without the cases in Ge. It missed 6 of 24 measured levels, and we allowed at most a fifth. With each missed one put at a band edge, it was off by 19% of the gap on average, and a guess of mid-gap by 28%. That leaves out 82 more, which it hadn't settled or hadn't been run for. Of the 17 in hosts other than Ge it missed 3, and was off by 14%, against that guess's 25%."}, "notes": ["Charges from +3 to −3 were calculated, in a supercell of 72 atoms whose images lie 9.6 Å apart. There, at one mean-value k-point, away from Γ, VASP relaxed 28 defect structures with PBEsol, and then, with r²SCAN, the best at each charge that the defect held. A relaxation stops, often at its first step in the second functional, once it is predicted to gain under 4 meV more in the first or 8 meV in the second, and that gain is counted. One that runs out of steps may have up to 50 meV left. The size correction (after Kumagai and Oba) uses a static permittivity of 27 to 57 by axis.", "Only the nearest neighbours are listed, so longer bonds may be left out.", "The remaining notes are on the crystal's structure and ground state.", "The gap in r²SCAN is typically 20 to 30% too narrow, by our tests."], "caution": "Some of these results are doubtful; see the notes after them.", "structure": {"origin_choice": 2, "cell": {"a": 3.778, "c": 9.583}, "sites": [["Ti", "4a", 0, 0.75, 0.125], ["O", "8e", 0, 0.25, 0.0823]], "relaxed_in": "r²SCAN", "starting_structure": "a measured one from the Crystallography Open Database"}, "values": {"host_band_gap_eV": 4.65, "stable_charges": null, "transition_levels": [{"charges": "+2/0", "above_valence_band_eV": null, "below_conduction_band_eV": null}, {"charges": "0/-3", "above_valence_band_eV": null, "below_conduction_band_eV": null}]}, "ground_state": {"method": "r²SCAN", "program": "our DFT code", "energy_above_hull_meV_per_atom": 0, "magnetic_order": "none"}, "notes_on_the_results": {"notes": ["VASP then relaxed the perfect cell and six of the defect's structures in DD-RSH-CAM, on the same lattice. The perfect cell's atoms moved by up to 0.02 Å, which gained 0.15 eV, and the defect's structures were given the same moves beforehand. The valence-band top is the perfect cell's highest level, moved by r²SCAN's step from its k-point to the true top. The gap of 4.65 eV is DD-RSH-CAM's by our DFT code on r²SCAN's structure, plus the 0.08 eV by which relaxing widened it at the cell's k-point. DD-RSH-CAM's share of exact exchange falls from 100% at short range to 17% at long range, which is the inverse of the crystal's electronic permittivity, and is half way between at 0.3 Å. Where a band edge is made of d levels whose shell isn't full, DD-RSH-CAM's gap can be far too wide: by 1 to 3 eV in the monoxides from MnO to NiO (Liu et al., 2020, J. Phys.: Condens. Matter 32, 015502). In our tests it is 0.7 eV too wide in TiO₂, whose shell is empty, and in LiCoO₂, whose cobalt has no moment, it is 6.5 eV where HSE06 gives 4.2.", "The study in r²SCAN has these doubts. The closed shell at a charge of −1 came out unstable beside a stable open one, from whose structure it wasn't started. So a lower form or spin of it may have been missed, and its energy and levels aren't settled. The hybrid started only from its structures, so a level beside a charge of −1 isn't settled here either.", "At a charge of +1 it was run only without spin, between two states that have spin. So a lower state there may have been missed, and the level that skips it isn't settled.", "With r²SCAN, VASP also relaxed the states that are stable or nearly so in a larger supercell, of 144 atoms whose images lie 12.2 Å apart, and corrected them likewise. That changed their energies by −0.05 eV at +2, −0.10 eV at +1, +0.04 eV at 0, −0.02 eV at −1 and +0.13 eV at −3. DD-RSH-CAM wasn't run in that cell, and its energies at those charges are given the same changes.", "As the Fermi level rises through the gap, the defect's charge seems to go from +2 to 0, then −3. (+2/0) isn't settled, and came out 1.26 eV above the valence-band top and 3.39 eV below the conduction-band bottom. It takes more than one electron at once (negative U), and there the charge +1 lies 0.27 eV higher. (0/−3) isn't settled, and came out 2.16 eV above the valence-band top and 2.50 eV below the conduction-band bottom. It takes more than one electron at once (negative U), and there the charge −1 lies 0.40 eV higher and −2 lies 0.13 eV higher.", "Counting from the valence-band top, the study from r²SCAN's energies, in HSE06's gap of 3.6 eV, has (+2/0) at 0.82 eV; (0/−3) at 1.32 eV. That puts (+2/0) 2.82 eV and (0/−3) 2.32 eV below HSE06's conduction-band bottom. Not all of that study's levels are settled.", "At a charge of −3, it has 6 O at 2.03 to 2.20 Å, where Ti had 6 O at 1.94 to 1.97 Å. At a charge of 0, with one unpaired electron and 93% of the atoms' spin on two O, it has 5 O at 1.85 to 2.00 Å, where Ti had 6 O at 1.94 to 1.97 Å (of which 1 O is now 2.65 Å away), and lies 0.5 Å off the site, and one O atom has moved 1.3 Å off its site, and two O have formed a bond of 1.30 Å. At a charge of +2, with one unpaired electron and 81% of the atoms' spin on two O, it has 5 O at 1.82 to 2.19 Å, where Ti had 6 O at 1.94 to 1.97 Å (of which 1 O is now 2.63 Å away), and lies 0.3 Å off the site, and one O atom has moved 1.2 Å off its site, and two O have formed a bond of 1.27 Å.", "The defect's own relaxation in DD-RSH-CAM gained 0.31 eV at +2, 0.29 eV at +1, 0.11 eV at 0, 0.08 eV at −1, 0.13 eV at −2 and 0.06 eV at −3.", "The following capture's numbers are only for information, and aren't settled, since one of its two states isn't counted as stable. At a charge of −1 the defect can capture a hole from the valence-band top, which frees 2.56 eV. The atoms then move, by 2.1 amu^½ Å in mass-weighted distance, and give 1.61 eV to phonons, so the emission peaks at 0.94 eV. Of that relaxation, 0.31 eV is the correction for the cell's size, mostly for the ions' polarisation beyond it. The motion and its forces are only those within the cell. By the forces that set off that motion, the phonons' mean energy is 85 meV, and so the Huang–Rhys factor is 19. That makes the band 0.87 eV wide at half its height in the cold, and 0.91 eV at 300 K. The two states' parabolas cross 0.14 eV up, which is the classical barrier to capture without light. Any error in DD-RSH-CAM's gap passes into these energies. This capture is at the level (0/−1), 2.56 eV above the valence-band top and 2.10 eV below the conduction-band bottom. That isn't among the levels above, since the state at a charge of −1 misses being stable by 0.40 eV where it comes nearest. In that state, it has 5 O at 1.86 to 2.00 Å, where Ti had 6 O at 1.94 to 1.97 Å (of which 1 O is now 2.57 Å away), and lies 0.4 Å off the site, and one O atom has moved 1.2 Å off its site, and two O have formed a bond of 1.44 Å.", "This defect has settled charges or levels only in r²SCAN, so no other functional confirms them."]}, "run_times": {"this_property": ["Our DFT code, r²SCAN DFPT permittivity and Born charges with their ground state (6 atoms, 200 k-points, further k-points of its own for the field's response): 10 s on 4 vCPUs (AMD EPYC).", "Our DFT code, RPA@r²SCAN dielectric matrix at one q-point with its ground state (6 atoms, 9 k-points, 614 empty bands, 150 eV screening cutoff): 5 s on 4 vCPUs (AMD EPYC).", "Our DFT code, DD-RSH-CAM single point (6 atoms, 147 k-points): 11 s on 16 vCPUs (AMD EPYC).", "Our DFT code, DD-RSH-CAM's screened stand-in single point with band energies (6 atoms, 147 k-points, bands at 5 k-points): 33 s on 16 vCPUs (AMD EPYC).", "Our DFT code, r²SCAN single point (6 atoms, 147 k-points): 3 s on 4 vCPUs (AMD EPYC).", "Our DFT code, HSE06 single point with band energies (6 atoms, 147 k-points, bands at 5 k-points): 23 s on 16 vCPUs (AMD EPYC).", "Our DFT code, r²SCAN single point with band energies (6 atoms, 243 k-points, bands at 4 k-points): 7 s on 4 vCPUs (AMD EPYC).", "Our DFT code, r²SCAN DFPT Γ-point phonons, permittivity and Born charges with their ground state (6 atoms, 200 k-points, further k-points of its own for the field's response): 23 s on 4 vCPUs (Intel Xeon).", "pydefect, finite-size charge corrections, 45 runs: 2 to 3 s each on 4 vCPUs, summing to 1.7 min.", "Its runs, timed or not, include those on the perfect crystal, and the semilocal search for the defect's structures."]}}